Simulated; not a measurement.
{"formula": "Y2PtAgGa4", "space_group": "Amm2", "property": "plasma frequency and Fermi velocity", "method": {"name": "r²SCAN", "program": "The DFT code and BoltzTraP2 26.3.1", "known_error": "In our tests on 28 metals, its plasma frequencies missed the measured ones by 13% in the median and were mostly too high, most of all in the magnets Fe and FeSn, at 1.7 and 2.6 times the measured."}, "notes": ["BoltzTraP2 interpolated the bands from 240 irreducible k-points. The sums over the Fermi surface are at 300 K, without spin–orbit coupling. The plasma frequency is Drude's, unscreened. All electrons are taken to have one mean free path λ, which isn't calculated. Correlations that make electrons heavier are left out."], "structure": {"cell": {"a": 6.576, "b": 4.443, "c": 10.212}, "sites": [["Y", "2a", 0, 0, 0], ["Y", "2b", 0.5, 0, 0.1786], ["Pt", "2a", 0, 0, 0.2896], ["Ag", "2b", 0.5, 0, 0.8871], ["Ga", "4c", 0.1942, 0, 0.7124], ["Ga", "4c", 0.2999, 0, 0.4645]], "relaxed_in": "r²SCAN", "starting_structure": "a calculated one from the Open Quantum Materials Database"}, "values": {"plasma_frequency_eV": 3.33, "rms_fermi_velocity_1e5_m_per_s": 5.39, "resistivity_times_mean_free_path_1e-16_ohm_m2": 26.1, "lowest_plasma_frequency_eV": 2.7, "highest_plasma_frequency_eV": 3.7, "resistivity_times_mean_free_path_along_best_axis_1e-16_ohm_m2": 20.8, "resistivity_times_mean_free_path_along_worst_axis_1e-16_ohm_m2": 35.2}, "ground_state": {"method": "r²SCAN", "program": "dft", "energy_above_hull_meV_per_atom": 39, "magnetic_order": "none"}, "notes_on_the_results": {"notes": ["The plasma frequency is 3.70 eV along b, 3.51 along c and 2.70 along a, with a root mean square of 3.33. On their own k-mesh, these sums have 0.27 states per eV and atom at the Fermi level.", "The resistivity times λ is 20.8 × 10⁻¹⁶ Ω m² along b, 25.8 along c and 35.2 along a, with a harmonic mean of 26.1."]}, "run_times": {"this_property": ["r²SCAN single point with band energies (8 atoms, 288 k-points, bands at 108 k-points): 27 s on 4 vCPUs (AMD EPYC).", "r²SCAN single point with band energies, 2 runs (8 atoms, 288 k-points): 14 s (bands at 240 k-points) and 19 s (bands at 320 k-points) on 16 vCPUs (AMD EPYC).", "BoltzTraP2, band interpolation and Boltzmann transport, 2 runs (8 atoms, 5 bands): 6 s (108 irreducible k-points) and 7 s (240 irreducible k-points) on 4 vCPUs (AMD EPYC).", "Together these used 11 vCPU-minutes."]}}